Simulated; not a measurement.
{"formula": "Ca3Ga4Ge4", "space_group": "C2/m", "property": "Bader charges", "method": {"name": "r²SCAN, with Bader's analysis of the density", "program": "our DFT code", "known_error": "In our tests on over 100 crystals, our DFT code's and VASP's mean charges of an element differed by 0.01 e in the median, and by about 0.3 e at most, in perchlorates, where our DFT code's match a calculation with all the electrons."}, "notes": ["Sites are numbered by element in the order of the structure's list, and are given only where an element's atoms differ by 0.05 e or more.", "A Bader charge is not an oxidation state: in a salt it's usually smaller, and in an alloy it also counts how the atoms share the space.", "Our own script averages the atoms' charges, and gives any maximum of the density on a bond between two like atoms of a non-metal or metalloid to those atoms.", "Electrons between the atoms, as in an electride, count as an atom's unless the density has a maximum there."], "values": {"mean_charges_e": {"Ca": 1.39, "Ga": -0.19, "Ge": -0.85}, "charges_of_unlike_sites_e": {"Ga1": -0.41, "Ga2": 0.02, "Ge1": -0.79, "Ge2": -0.9}, "mean_basin_volumes_Å3": {"Ca": 15.0, "Ga": 22.0, "Ge": 26.9}}, "structure": {"cell": {"a": 24.834, "b": 4.159, "c": 4.718, "beta": 98.86}, "sites": [["Ca", "2a", 0, 0, 0], ["Ca", "4i", 0.3578, 0, 0.8814], ["Ga", "4i", 0.0941, 0, 0.4962], ["Ga", "4i", 0.2461, 0, 0.2555], ["Ge", "4i", 0.1931, 0, 0.7048], ["Ge", "4i", 0.4523, 0, 0.3705]], "relaxed_in": "r²SCAN", "starting_structure": "a calculated one from the Alexandria database"}, "ground_state": {"method": "r²SCAN", "program": "our DFT code", "energy_above_hull_meV_per_atom": 85, "magnetic_order": "none"}, "notes_on_the_results": {"notes": ["The remaining notes are on the crystal's structure and ground state.", "The crystal's relaxation began in space group P-1 with 11 atoms in the primitive cell, and ended within 0.03 Å of the higher symmetry of space group C2/m."]}, "run_times": {"this_property": ["Our DFT code, r²SCAN single point with Bader charges (11 atoms, 432 k-points): 17 s on 16 vCPUs (AMD EPYC)."]}}